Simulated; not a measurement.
{"formula": "InBS2", "space_group": "R-3m", "property": "large polarons", "method": {"name": "r²SCAN, by Fröhlich's model and Feynman's solution of it, from the band masses, the Born charges and the vibrations at Γ", "program": "dft", "known_error": "In our tests on six simple semiconductors and halides, the electrons' coupling lay within 20% of the value that follows from measurements in five (listed by Devreese, arXiv:cond-mat/0004497) and was half of it in CuCl (whose measured phonon we took from memory), and holes, edges of d or f bands and compounds of Pb, Bi or Po weren't tested."}, "notes": ["Spin–orbit coupling is left out. Where an edge is made of the levels of In, other than s levels, it can change that carrier's mass severalfold, and the other values change with the mass.", "Masses are in electron masses, at the polar phonons' energy from each band edge, and α is the Fröhlich coupling. The model leaves out short-range forces, which can trap a carrier whatever its α.", "Here k is in the reciprocal vectors of the cell that is given.", "The remaining notes are on the crystal's structure and ground state.", "The gap in r²SCAN is typically 20 to 30% too narrow, by our tests."], "caution": "Some of these results are doubtful; see the notes after them.", "values": {"electron_frohlich_coupling": null, "electron_polaron_binding_meV": null, "electron_polaron_mass_m_e": null, "hole_frohlich_coupling": 2.68, "hole_polaron_binding_meV": 46, "hole_polaron_mass_m_e": 1.6, "mean_longitudinal_polar_phonon_meV": 17}, "structure": {"cell": {"a": 9.951, "c": 17.533}, "sites": [["In", "18h", 0.1374, 0.8626, 0.0829], ["B", "18h", 0.1022, 0.8978, 0.2948], ["S", "18h", 0.1068, 0.8932, 0.7392], ["S", "18h", 0.1246, 0.8754, 0.4064]], "relaxed_in": "r²SCAN", "starting_structure": "a calculated one from the Alexandria database"}, "ground_state": {"method": "r²SCAN", "program": "dft", "energy_above_hull_meV_per_atom": 160, "magnetic_order": "none"}, "notes_on_the_results": {"notes": ["ε∞ is 7.85 and ε₀ is 25.9, and 1/ε∞ − 1/ε₀, as a mean over directions, is 0.0886. The longitudinal polar modes that screen most lie between 13 and 71 meV. One mean stands for them only roughly.", "Electrons, at a point near k = (0.03, 0.2, 0.01): the conductivity mass is 0.72, and α uses ⟨√m⟩² = 0.84. Summed over the polar modes, α is 2.35, and with a mean phonon of 17 meV the length √(ħ/2mω) is 16.1 Å. The polaron is bound by 42.2 meV, and its mass is 1.4. With the band's anisotropy, the coupling is taken to add to the polaron's mass as α = 3.04 would in a round band. By direction and band, the masses run from about 0.40 to 2.7 or more, so one mass stands for them only roughly. None of these numbers for the electrons counts as a value, since in r²SCAN another valley at a point near k = (0, 0, 0.82), or a flat stretch of the band, lies within 0.05 eV of their edge, and the model leaves that out.", "Holes, at a point near k = (0, 0.4, 0.26): the conductivity mass is 0.87, and α uses ⟨√m⟩² = 0.97. Summed over the polar modes, α is 2.68, and with a mean phonon of 17 meV the length √(ħ/2mω) is 15.3 Å. The polaron is bound by 46.5 meV, and its mass is 1.6. With the band's anisotropy, the coupling is taken to add to the polaron's mass as α = 2.98 would in a round band. By direction and band, the masses run from about 0.57 to 3.0 or more, so one mass stands for them only roughly. At 0.28 Å⁻¹ from this edge the band is still within 0.04 eV of it, where even the heaviest fitted mass would put it 0.10 eV away. So the band is flatter along that way than the model takes it to be, or has another valley there, and these carriers' values are rough."]}, "run_times": {"this_property": ["r²SCAN DFPT Γ-point phonons, permittivity and Born charges with their ground state (24 atoms, 50 k-points, further k-points of its own for the field's response): 3.4 min on 16 vCPUs (Intel Xeon).", "r²SCAN DFPT Γ-point phonons with their ground state (24 atoms, 175 k-points): 72 s on 16 vCPUs (AMD EPYC).", "r²SCAN single point with band energies, 2 runs (24 atoms, 3×3×3 k-mesh): 41 s (bands at 196 k-points) and 52 s (bands at 393 k-points) on 16 vCPUs (Intel Xeon).", "r²SCAN single point with band energies, 3 runs (24 atoms, 3×3×3 k-mesh): from 14 s (bands at 1 k-point) to 26 s (bands at 11 k-points) on 4 vCPUs (Intel Xeon), summing to 54 s.", "Together these used 1.7 vCPU-hours."]}}